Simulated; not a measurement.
{"formula": "Y3NbRu4", "space_group": "P4/mmm", "property": "Bader charges", "method": {"name": "r²SCAN, with Bader's analysis of the density", "program": "our DFT code", "known_error": "In our tests on over 100 crystals, our DFT code's and VASP's mean charges of an element differed by 0.01 e in the median, and by about 0.3 e at most, in perchlorates, where our DFT code's match a calculation with all the electrons."}, "notes": ["Sites are numbered by element in the order of the structure's list, and are given only where an element's atoms differ by 0.05 e or more.", "A Bader charge is not an oxidation state: in a salt it's usually smaller, and in an alloy it also counts how the atoms share the space.", "Our own script averages the atoms' charges, and gives any maximum of the density on a bond between two like atoms of a non-metal or metalloid to those atoms.", "Electrons between the atoms, as in an electride, count as an atom's unless the density has a maximum there."], "structure": {"cell": {"a": 3.301, "c": 13.593}, "sites": [["Y", "1a", 0, 0, 0], ["Y", "2g", 0, 0, 0.2519], ["Nb", "1b", 0, 0, 0.5], ["Ru", "2h", 0.5, 0.5, 0.1287], ["Ru", "2h", 0.5, 0.5, 0.393]], "relaxed_in": "r²SCAN", "starting_structure": "a calculated one from the Alexandria database"}, "values": {"mean_charges_e": {"Y": 1.5, "Nb": 1.24, "Ru": -1.43}, "charges_of_unlike_sites_e": {"Ru1": -1.56, "Ru2": -1.3}, "mean_basin_volumes_Å3": {"Y": 14.1, "Nb": 13.9, "Ru": 23.0}}, "ground_state": {"method": "r²SCAN", "program": "our DFT code", "energy_above_hull_meV_per_atom": 31, "magnetic_order": "none"}, "run_times": {"this_property": ["Our DFT code, r²SCAN single point with Bader charges (8 atoms, 576 k-points): 21 s on 4 vCPUs (AMD EPYC)."]}}